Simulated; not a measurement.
{"formula": "RbCr5Te8", "space_group": "C2/m", "property": "plasma frequency and Fermi velocity", "method": {"name": "r²SCAN+rVV10", "program": "The DFT code and BoltzTraP2 26.3.1", "known_error": "In our tests on 28 metals, its plasma frequencies missed the measured ones by 13% in the median and were mostly too high, most of all in the magnets Fe and FeSn, at 1.7 and 2.6 times the measured."}, "notes": ["BoltzTraP2 interpolated the bands from 414 irreducible k-points. The sums over the Fermi surface are at 300 K, without spin–orbit coupling. The plasma frequency is Drude's, unscreened. All electrons are taken to have one mean free path λ, which isn't calculated. Correlations that make electrons heavier are left out.", "These are the figures of the magnetic order that is given, and can change much with that order.", "The remaining notes are on the crystal's structure and ground state.", "r²SCAN+rVV10 can give a metal moments that are too large, or that the real one lacks, and can choose the wrong order.", "r²SCAN's large moments on Cr made several metals' volumes over 5% too large in our tests."], "values": {"plasma_frequency_eV": 0.95, "rms_fermi_velocity_1e5_m_per_s": 1.95, "resistivity_times_mean_free_path_1e-16_ohm_m2": 116, "lowest_plasma_frequency_eV": 0.66, "highest_plasma_frequency_eV": 1.14, "resistivity_times_mean_free_path_along_best_axis_1e-16_ohm_m2": 85.2, "resistivity_times_mean_free_path_along_worst_axis_1e-16_ohm_m2": 243, "spin_polarisation_of_current_percent": 99}, "structure": {"cell": {"a": 20.415, "b": 3.988, "c": 9.645, "beta": 104.51}, "sites": [["Rb", "2a", 0, 0, 0], ["Cr", "2d", 0, 0.5, 0.5], ["Cr", "4i", 0.1588, 0, 0.4822], ["Cr", "4i", 0.2042, 0, 0.8319], ["Te", "4i", 0.0735, 0, 0.6587], ["Te", "4i", 0.2612, 0, 0.3427], ["Te", "4i", 0.3302, 0, 0.0077], ["Te", "4i", 0.413, 0, 0.6745]], "relaxed_in": "r²SCAN+rVV10", "starting_structure": "a calculated one from the Materials Project"}, "ground_state": {"method": "r²SCAN+rVV10", "program": "dft", "energy_above_hull_meV_per_atom": 0, "magnetic_order": "ferromagnetic"}, "notes_on_the_results": {"notes": ["The plasma frequency is 1.14 eV along b, 1.00 at 15° from [101] and 0.66 at 25° from [10−1], with a root mean square of 0.95.", "The resistivity times λ is 85.2 × 10⁻¹⁶ Ω m² along b, 99.6 at 19° from [101] and 243 at 21° from [10−1], with a harmonic mean of 116.", "The mean plasma frequency is 0.95 eV for the majority spin and 0.07 eV for the minority spin, which add in squares. In these sums the two spins have 0.25 and 0.00 states per eV and atom. With one relaxation time, the current's spin polarisation is 99%, in favour of the majority spin."]}, "run_times": {"this_property": ["r²SCAN+rVV10 single point with band energies, 5 runs (14 atoms, 320 k-points, spin-polarised): from 61 s (bands at 60 k-points) to 1.8 min (bands at 414 k-points) on 16 vCPUs (AMD EPYC), summing to 7.7 min.", "BoltzTraP2, band interpolation and Boltzmann transport, 3 runs (14 atoms): from 2 s (9 bands, 60 irreducible k-points) to 3 s (10 bands, 414 irreducible k-points) on 4 vCPUs (AMD EPYC), summing to 8 s.", "Together these used 2.0 vCPU-hours."]}}